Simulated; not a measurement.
{"formula": "TiNbCu", "space_group": "P2_1/m", "property": "magnetic ground state among collinear orders", "method": {"name": "r²SCAN", "program": "dft", "known_error": "On metals with no moment on V to Ni or in an f shell in our tests, it told rightly whether a magnet has a net moment or is an antiferromagnet in 4 of 7, gave moments to 7 of 18 that have no magnetic order, and made weak magnets' moments several times too large. Its competing phases and elements may have used any of our builds. Put on one zero, their energies agreed within 0.13 meV per atom in nine of ten, but about one magnetic run in fifty ended in another state."}, "notes": ["The moments are spins alone, and a site's is that within a sphere whose radius is about 0.4 of its atom's shortest bond.", "The polarisation is averaged over about 0.1 eV.", "r²SCAN can give a metal moments that are too large, or that the real one lacks, and can choose the wrong order."], "caution": "Some of these results are doubtful; see the notes after them.", "values": {"magnetic_order": "ferromagnetic", "kind_of_order_is_decided_in_this_method": false, "net_moment_μB_per_formula_unit": 0.46, "magnetisation_T": 0.12, "site_moments_μB": {"Ti": 0.41, "Nb": -0.07}, "spin_polarisation_at_fermi_level_percent": 12, "list_of_orders": [{"order": "parallel spins", "energy_meV_per_magnetic_atom": 0}, {"order": "spins opposed in none of the Ti–Ti pairs at 2.80 Å, all at 3.86 Å and none at 4.96 Å", "energy_meV_per_magnetic_atom": 2.5}, {"order": "spins opposed in none of the Ti–Ti pairs at 2.80 Å, half at 3.86 Å and half at 4.96 Å", "energy_meV_per_magnetic_atom": 6.7}, {"order": "spins opposed in none of the Ti–Ti pairs at 2.80 Å, none at 3.86 Å and all at 4.96 Å", "energy_meV_per_magnetic_atom": 7.0}]}, "structure": {"cell": {"a": 2.797, "b": 4.387, "c": 7.625, "beta": 96.01}, "sites": [["Ti", "2e", 0.0082, 0.25, 0.2085], ["Nb", "2e", 0.6737, 0.25, 0.5784], ["Cu", "2e", 0.4481, 0.25, 0.9104]], "relaxed_in": "r²SCAN", "starting_structure": "a calculated one from the Alexandria database"}, "ground_state": {"method": "r²SCAN", "program": "dft", "energy_above_hull_meV_per_atom": 74}, "notes_on_the_results": {"notes": ["By their coarse meshes of k-points, the list's energies can be several meV off.", "Another structure of this formula, one from Alexandria in space group P4/nmm, lies 53 meV per atom below the crystal.", "The magnetic order is undecided, since the lowest states are too close to rank with confidence. One of them has opposed spins and no net moment, and the values are for another.", "This is the lowest state found from 12 collinear starts. The list's distances and energies, per Ti, are from rougher runs with fewer k-points, on the structure relaxed from parallel spins. With the full k-points, and relaxed only where that promised a gain, the best other state lies 2.5 meV per Ti higher. The list leaves out further states, from +7.0 up."]}}